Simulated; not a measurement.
{"what": "Modifying a surface, as before an etch: H replaced by F, on 4H-SiC(0001), with one H on each top Si atom", "coverage": "1 exchange in the cell, which is 1.0 per nm², or 1/12 for each (1×1) cell of the unreconstructed face", "series": "The coverage changes, through 1, 3, 6, 9 and 12 in the cell.", "method": "Plane-wave PAW DFT in our DFT code, with a smooth cutoff centred on 570 eV, a Γ-centred 3×3 mesh, a dipole correction, and Gaussian smearing of 0.02 eV, extrapolated to zero. Slabs and gases were relaxed in r²SCAN+rVV10. RPBE, rev-vdW-DF2 and HSE06 are single points on the r²SCAN+rVV10 structures and lattice, and of those only rev-vdW-DF2 has dispersion. The cell keeps the untreated lattice, so a modified layer can be strained. Energies have no zero-point, thermal or spin–orbit terms, and none is a barrier. Each slab's energy had a search for lower electronic states, spin-polarised ones included (a lighter one in HSE06). Each gas is the lowest of a few shapes, in each functional's own lowest spin, which needn't be the measured ground state.", "starting_surface": "C₄₈H₂₄Si₄₈, over 98.3 Å². The slab was cut from the bulk crystal, with 4 bilayers and an H-capped back. The lowest bilayer and its H are held. It ends on a hexagonally stacked bilayer, which is one of this polytype's two sorts of terrace.", "search": "Basin hopping with short anneals, on the learned potentials PET-MAD-XS and PET-MAD-S (1.6), which have no spin, tried 5,863 structures, with the added atoms on the surface, in its bonds and beneath it. The lowest structures with other added elements were also tried here, first on a learned potential. The surface's own atoms could move, but none was added or lost beyond the exchange, which fixes only the net composition. A structure didn't count if a molecule had come off (but for a hydride that hydrogen bonds hold), if two like added atoms had bonded, if one lay among the held atoms, or if it stood over 6 Å above the starting top. DFT calculated 1 of them and relaxed 1, with PET-MAD-S choosing the optimiser's steps. The lowest in this cell needn't be the real surface's form, nor one that it can reach.", "known_errors": "This kind's check against measurements passed for structures, and missed for energies and levels. In r²SCAN+rVV10, 25 bond lengths of adatoms on metals, Si and Ge were off by a mean 1.3% (0.03 Å), and the commonest site was right in all 30 layers, though for I on Ni(100) the lowest structure was a rebuilt one, and not the measured overlayer. It overbound H, O, Cl and I on metals by a mean 12% of the bond to the free atom (0.41 eV in 14 cases, against a mark of 8%), and by 28% in the four with a halogen. On those 14, rev-vdW-DF2 erred by 12% and RPBE by 5%. They take the lowest calculated coverage, which can be below the measured one. In r²SCAN+rVV10, eight changes of a work function, ionisation energy or electron affinity were off by a mean 38% (0.51 eV, against a mark of 25%), and 11 of 12 measured signs were right. The largest error was 87% (2.6 eV), for O on diamond, where the search found a rebuilt layer that the real surface needn't have. No binding energy was checked on a semiconductor. Against nine measured enthalpies of reactions among main-group gases, the bare electronic energies were off by a mean 2% (0.16 eV) in r²SCAN+rVV10, 8% in RPBE, 5% in rev-vdW-DF2 and 2% in HSE06. Against four of tungsten's fluorides, which also lack spin–orbit coupling, r²SCAN+rVV10 overbound by a mean 7% (0.9 eV). Removal energies haven't been checked against measurements, and aren't etch rates. They can jump by several eV between coverages, with how well the hole heals. Of about 1,600 whose remaining atoms another calculation also reached, a fifth were over 10% lower with the rest in its lowest known form. RPBE's removal energies can be far below the others'. In one test each on Si, TiN and HfO₂, relaxing the slabs in RPBE at its own volume raised them by 1, 5 and 19% (up to 0.65 eV), which closed under a fifth of that difference. A second search, twice as hard and from another seed, ended over 0.05 eV a cell above or below the first in 3 of 78 plain overlayers, and in 33 of 76 rebuilt layers. Those 33 differed by a median 3% of the mean reaction energy (0.04 eV), and four by over 10%. On the same structures and one k-point, VASP differed from our DFT code by a mean 0.7% in both 173 reaction energies (0.01 eV) and 100 removal energies (0.03 eV).", "lowest_structure_in_r²SCAN+rVV10": "The added atoms lie on the surface, and break none of its back bonds.", "reaction_energies_eV (negative is downhill)": [{"reaction": "H(surface) + HF(g) → F(surface) + H₂(g)", "mean_from_the_starting_surface": {"r²SCAN+rVV10": -1.41, "RPBE": -1.12, "rev-vdW-DF2": -1.29, "HSE06": -1.17}, "methods_on_its_sign": "they agree"}, {"reaction": "H(surface) + 1/2 F₂(g) → F(surface) + 1/2 H₂(g)", "mean_from_the_starting_surface": {"r²SCAN+rVV10": -4.22, "RPBE": -3.82, "rev-vdW-DF2": -4.0, "HSE06": -4.07}, "methods_on_its_sign": "they agree"}], "taking_off_an_atom": {"about": "The energy to take one atom of the surface into the gas, alone or with ligands from within 5 Å. PET-MAD-S ranked up to 12 unlike atoms that have enough within that reach, mostly with only their own and the nearest others, and DFT relaxed what the easiest of those left behind. That had no further search, so each value is an upper bound on its reaction's energy in this cell. A lone atom was taken from a modified site. Bonds and moves are net changes, since a like atom can drop into the hole. Only these products were tried.", "from_this_surface": [{"leaves_as": "SiF(g)", "its_unpaired_electrons_in_r²SCAN+rVV10": 1, "energy_eV": {"r²SCAN+rVV10": 8.67, "RPBE": 7.44, "rev-vdW-DF2": 8.22, "HSE06": 8.36}, "methods_on_the_sign": "they agree", "bonds_cut": {"C–Si": 3, "Si–H": 1, "Si–F": 1}, "net_bonds_gained_by_the_rest": {"C–H": 1}, "its_ligands": "It had none of its 1 ligand, and took 1 from other atoms.", "atoms_tried": 2, "largest_move_of_the_rest_Å": 1.92}], "from_the_starting_surface": [{"leaves_as": "SiH(g)", "its_unpaired_electrons_in_r²SCAN+rVV10": 1, "energy_eV": {"r²SCAN+rVV10": 8.94, "RPBE": 7.86, "rev-vdW-DF2": 8.6, "HSE06": 8.72}, "methods_on_the_sign": "they agree", "bonds_cut": {"C–Si": 3, "Si–H": 2}, "net_bonds_gained_by_the_rest": {"C–H": 1}, "its_ligands": "It had 1 of its 1 ligand, but by the net change it left 1 of those behind, and took 1 from other atoms.", "atoms_tried": 1, "largest_move_of_the_rest_Å": 1.93}]}, "the_modified_layer": {"about": "All in r²SCAN+rVV10, as means over each group. For the surface's own atoms, two numbers are the values before and after the modification. Bonds are judged by distance. A back bond joins two of the starting surface's atoms, other than H and terminal groups, and counts as broken once it's 25% longer or another atom has gone into it. ICOHP (more negative for a stronger covalent bond, and not a bond energy) and the bond order ICOBI come from our DFT code's own, still provisional projection, and compare only between bonds of the same elements. Bader's charges are left out where their basins are in doubt. Löwdin's depend on the projection, and show only trends.", "added_atoms": [{"atoms": "1 F, bonded to 1 Si", "height_over_those_Å": 1.6, "Bader_charge_e": -0.88, "Löwdin_charge_e": -0.48, "F–Si": {"length_Å": 1.604, "ICOHP_eV": -8.64, "ICOBI": 0.65}}], "lowest_and_highest_added_atom_over_the_starting_top_Å": [0.08, 0.08], "mean_distance_to_the_nearest_like_added_atom_Å": {"F": 10.65}, "the_surface's_atoms": [{"atoms": "1 Si, bonded to 1 F of the added atoms", "rise_Å": -0.04, "Bader_charge_e": [2.87, 3.05], "change_of_Löwdin_charge_e": 0.43, "back_bonds_an_atom": {"before": 3.0, "kept": 3.0}, "kept_back_bonds": {"to": "C", "length_Å": [1.879, 1.864], "ICOHP_eV": [-7.02, -7.42], "ICOBI": [0.842, 0.818]}}], "broken_back_bonds_in_the_cell": 0}, "levels_eV": {"about": "The edges are the highest filled and lowest empty levels on the mesh, from the vacuum over the top face. The whole slab's are often states of its untreated back, so the upper half's take only levels with a third or more of their weight above about the starting slab's middle, and can jump by 1 eV or more as a level crosses that share. They are a thin slab's, which may be surface states, and aren't the bulk's ionisation energy or electron affinity.", "edges": {"r²SCAN+rVV10": {"before": {"whole_slab": [-6.13, -3.29], "upper_half": [-6.39, -3.29]}, "after": {"whole_slab": [-6.32, -3.49], "upper_half": [-6.57, -3.49]}}, "HSE06": {"before": {"whole_slab": [-6.5, -3.08], "upper_half": [-6.76, -3.08]}, "after": {"whole_slab": [-6.7, -3.29], "upper_half": [-6.96, -3.29]}}}, "rise_of_the_vacuum_level_over_the_held_atoms'_potential": {"r²SCAN+rVV10": 0.19, "RPBE": 0.18, "rev-vdW-DF2": 0.18, "HSE06": 0.2}}, "other_structures": {"others_that_r²SCAN+rVV10_relaxed_to_within_0.01_to_0.2_eV_a_cell": 0}, "structure": {"about": "Relaxed in r²SCAN+rVV10, in Cartesian Å, and without its 75 deepest atoms.", "cell": [[10.652, 0.0, 0.0], [-5.326, 9.225, 0.0], [0.0, 0.0, 30.0]], "added": ["F 0.00 6.15 12.84"], "others": ["H 0.00 3.06 12.76", "H 7.98 4.61 12.76", "H -2.67 7.69 12.76", "H 5.33 0.01 12.76", "H 2.67 7.69 12.76", "H 2.67 4.61 12.76", "H 5.32 6.15 12.76", "H 2.66 1.54 12.76", "H 7.99 1.54 12.76", "H 5.33 3.07 12.76", "H 5.33 9.22 12.76", "Si 0.00 3.07 11.28", "Si 5.33 0.00 11.28", "Si 7.99 4.61 11.28", "Si -2.67 7.69 11.28", "Si 2.66 4.61 11.28", "Si 2.66 7.69 11.28", "Si 2.66 1.54 11.27", "Si 7.99 1.54 11.27", "Si 5.33 6.15 11.27", "Si 5.33 3.07 11.27", "Si 5.33 9.22 11.27", "Si 0.00 6.15 11.23", "C -0.89 4.61 10.66", "C -0.89 7.68 10.66", "C 1.77 6.15 10.66", "C 1.78 3.07 10.66", "C 1.78 9.22 10.66", "C 7.10 6.15 10.66", "C -3.55 9.22 10.65", "C 4.44 1.54 10.65", "C 4.44 4.61 10.65", "C 4.44 7.69 10.65", "C 9.76 1.54 10.65", "C 7.10 3.07 10.65", "Si 1.78 3.07 8.76", "Si 1.78 9.22 8.76", "Si 7.10 6.15 8.76", "Si 1.78 0.00 8.76", "Si 4.44 1.54 8.76", "Si 4.44 4.61 8.76", "Si 4.44 7.69 8.76", "Si 9.76 1.54 8.76", "Si 7.10 3.07 8.76"]}, "run_times": ["r²SCAN+rVV10 relaxation of the starting surface in our DFT code, with other functionals' single points (120 atoms): 1,669 s on 16 vCPUs (Intel Xeon).", "r²SCAN+rVV10 relaxations of a gas in our DFT code, with other functionals' single points, 5 runs (2 atoms): 29 to 1,851 s each on 8 vCPUs (AMD EPYC).", "r²SCAN+rVV10 relaxations with the treatment undone, in our DFT code (120 atoms): 339 s on 16 vCPUs (Intel Xeon).", "r²SCAN+rVV10 relaxations of the surfaces that products leave behind, in our DFT code, with other functionals' single points, 4 runs (118 atoms): 731 to 1,827 s each on 16 vCPUs (AMD EPYC, Intel Xeon).", "HSE06 single points in our DFT code, from r²SCAN+rVV10's states, 2 runs (120 atoms): 1,717 to 2,539 s each on 32 vCPUs (AMD EPYC 9755, Intel Xeon).", "HSE06 single points in our DFT code, from r²SCAN+rVV10's states, 2 runs (118 atoms): 37 to 40 s each on one H100.", "basin hopping on the learned potentials PET-MAD-XS and PET-MAD-S (1.6), 2 runs (120 atoms): 1,273 to 1,395 s each on 16 vCPUs (Intel Xeon).", "r²SCAN+rVV10 relaxations of a coverage's candidates in our DFT code, with other functionals' single points (120 atoms): 667 s on 16 vCPUs (AMD EPYC).", "relaxations with a learned potential, and not DFT (120 atoms): 1 s on one shared H100."]}